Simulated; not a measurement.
{"formula": "CaMgCuGa", "space_group": "C2/m", "property": "plasma frequency and Fermi velocity", "method": {"name": "r²SCAN", "program": "The DFT code and BoltzTraP2 26.3.1", "known_error": "In our tests on 28 metals, its plasma frequencies missed the measured ones by 13% in the median and were mostly too high, most of all in the magnets Fe and FeSn, at 1.7 and 2.6 times the measured."}, "notes": ["BoltzTraP2 interpolated the bands from 353 irreducible k-points. The sums over the Fermi surface are at 300 K, without spin–orbit coupling. The plasma frequency is Drude's, unscreened. All electrons are taken to have one mean free path λ, which isn't calculated. Correlations that make electrons heavier are left out."], "values": {"plasma_frequency_eV": 4.34, "rms_fermi_velocity_1e5_m_per_s": 6.52, "resistivity_times_mean_free_path_1e-16_ohm_m2": 18.0, "lowest_plasma_frequency_eV": 3.8, "highest_plasma_frequency_eV": 4.79, "resistivity_times_mean_free_path_along_best_axis_1e-16_ohm_m2": 14.8, "resistivity_times_mean_free_path_along_worst_axis_1e-16_ohm_m2": 22.8}, "structure": {"cell": {"a": 12.474, "b": 4.393, "c": 6.08, "beta": 94.03}, "sites": [["Ca", "4i", 0.0788, 0, 0.2781], ["Mg", "4i", 0.2151, 0, 0.8166], ["Cu", "4i", 0.3055, 0, 0.436], ["Ga", "4i", 0.4116, 0, 0.1032]], "relaxed_in": "r²SCAN", "starting_structure": "a calculated one from the Open Quantum Materials Database"}, "ground_state": {"method": "r²SCAN", "program": "dft", "energy_above_hull_meV_per_atom": 97, "magnetic_order": "none"}, "notes_on_the_results": {"notes": ["The plasma frequency is 4.79 eV along b, 4.37 normal to the bc plane and 3.80 along c, with a root mean square of 4.34. On their own k-mesh, these sums have 0.35 states per eV and atom at the Fermi level.", "The resistivity times λ is 14.8 × 10⁻¹⁶ Ω m² along b, 18.1 normal to the bc plane and 22.8 along c, with a harmonic mean of 18.0."]}, "run_times": {"this_property": ["r²SCAN single point with band energies, 3 runs (8 atoms, 288 k-points): from 12 s (bands at 137 k-points) to 20 s (bands at 320 k-points) on 16 vCPUs (Intel Xeon), summing to 52 s.", "BoltzTraP2, band interpolation and Boltzmann transport, 2 runs (8 atoms, 6 bands): 6 s (137 irreducible k-points) and 8 s (353 irreducible k-points) on 4 vCPUs (AMD EPYC).", "Together these used 15 vCPU-minutes."]}}